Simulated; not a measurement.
{"formula": "YCoRuSi2", "space_group": "I-4m2", "property": "Mössbauer parameters", "of": {"nucleus": "99Ru"}, "method": {"name": "r²SCAN", "program": "dft", "known_error": "In our tests its isomer shifts missed 11 measured ones by 0.06 mm/s on average, of a range of 1.9."}, "notes": ["The parameters are for atoms at rest. Velocities are for the γ ray of 89.4 keV. The coupling is eQVzz, for the excited level's tabulated quadrupole moment Q of +231 mb (Stone, IAEA, INDC(NDS)-0833, 2021).", "The isomer shift is against Ru metal, from the density at the nucleus by a straight line that is fitted to the measured shifts of 11 sites. Four of those are complex ions, which we calculated in salts of our own choice. We haven't compared this nucleus's calculated couplings with measured ones.", "The remaining notes are on the crystal's structure and ground state.", "r²SCAN puts the magnetic metals Cr, Fe and Co too low in energy beside many of their compounds, so one that has been made can seem unstable, most of all where that element is among its competing phases."], "structure": {"cell": {"a": 4.002, "c": 9.7}, "sites": [["Y", "2a", 0, 0, 0], ["Co", "2c", 0, 0.5, 0.25], ["Ru", "2d", 0, 0.5, 0.75], ["Si", "4e", 0, 0, 0.3702]], "relaxed_in": "r²SCAN", "starting_structure": "a calculated one, made by putting other elements into a structure from the Materials Project or the Crystallography Open Database and relaxing it with the learned potential PET-OMat"}, "values": {"sites": {"Ru": {"isomer_shift_mm_per_s": -0.19, "quadrupole_coupling_mm_per_s": 0.08, "Vzz_1e21_V_per_m2": 0.97, "asymmetry": 0, "Vzz_axis": "along c"}}}, "ground_state": {"method": "r²SCAN", "program": "dft", "energy_above_hull_meV_per_atom": 5, "magnetic_order": "none"}, "notes_on_the_results": {"notes": ["By Löwdin's projections, Ru's d orbitals hold 7.59 electrons, and dxy + dx²−y² − (dxz + dyz)/2 − dz² is −0.13, with z along the axis of Vzz. These counts move charge from anions to cations, so they compare only between sites with like neighbours, and to about 0.03 electron. A positive imbalance makes Vzz more positive, but uneven p orbitals, which aren't counted, often outweigh it."]}, "run_times": {"this_property": ["r²SCAN single point with electric field gradients, 2 runs (5 atoms): 29 s (3,087 k-points) and 39 s (4,800 k-points) on 4 vCPUs (AMD EPYC).", "r²SCAN single point (5 atoms, 1,125 k-points): 15 s on 4 vCPUs (AMD EPYC).", "Together these used 5.5 vCPU-minutes."]}}